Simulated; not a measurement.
{"formula": "ScCu5Al7", "space_group": "Imm2", "property": "electric field gradients and quadrupole couplings", "method": {"name": "r²SCAN", "program": "dft", "known_error": "In our tests on 74 crystals, 83 quadrupole couplings of various elements lay typically 10% from the measured ones, and within 25% four times in five, though small ones can be far off."}, "notes": ["The gradients are for atoms at rest. Vzz is the tensor's principal value of largest size. A coupling is the size of eQVzz/h, for the isotope's tabulated quadrupole moment Q (Stone, IAEA, INDC(NDS)-0833, 2021). A site's number counts its element's sites in the structure's order."], "caution": "Some of these results are doubtful; see the notes after them.", "values": {"sites": {"Sc": {"Vzz_1e21_V_per_m2": -0.29, "asymmetry": 0.39, "isotope": "45Sc", "quadrupole_coupling_size_MHz": 1.54, "highest_NQR_line_MHz": 0.326}, "Cu1": {"Vzz_1e21_V_per_m2": 3.56, "asymmetry": 0.49, "Vzz_axis": "along c", "isotope": "63Cu", "quadrupole_coupling_size_MHz": 18.9, "highest_NQR_line_MHz": 9.85}, "Cu2": {"Vzz_1e21_V_per_m2": 2.47, "asymmetry": 0.84, "Vzz_axis": "at 74° to its shortest bond (to Al)", "isotope": "63Cu", "quadrupole_coupling_size_MHz": 13.2, "highest_NQR_line_MHz": 7.32}, "Al1": {"Vzz_1e21_V_per_m2": 1.76, "asymmetry": 0.61, "isotope": "27Al", "quadrupole_coupling_size_MHz": 6.23, "highest_NQR_line_MHz": 1.76}, "Al2": {"Vzz_1e21_V_per_m2": 1.05, "asymmetry": 0.96, "isotope": "27Al", "quadrupole_coupling_size_MHz": 3.73, "highest_NQR_line_MHz": 0.993}, "Al3": {"Vzz_1e21_V_per_m2": 1.57, "asymmetry": 0.49, "isotope": "27Al", "quadrupole_coupling_size_MHz": 5.57, "highest_NQR_line_MHz": 1.6}, "Al4": {"Vzz_1e21_V_per_m2": 2.05, "asymmetry": 0.35, "isotope": "27Al", "quadrupole_coupling_size_MHz": 7.28, "highest_NQR_line_MHz": 2.14}, "Al5": {"Vzz_1e21_V_per_m2": 1.8, "asymmetry": 0.27, "isotope": "27Al", "quadrupole_coupling_size_MHz": 6.39, "highest_NQR_line_MHz": 1.89}}}, "structure": {"cell": {"a": 5.031, "b": 8.586, "c": 8.548}, "sites": [["Sc", "2a", 0, 0, 0], ["Cu", "2b", 0, 0.5, 0.2688], ["Cu", "8e", 0.2488, 0.2534, 0.744], ["Al", "2a", 0, 0, 0.3473], ["Al", "2a", 0, 0, 0.6568], ["Al", "2b", 0, 0.5, 0.7231], ["Al", "4d", 0, 0.2976, 0.4884], ["Al", "4d", 0, 0.3447, 0.0034]], "relaxed_in": "r²SCAN", "starting_structure": "a calculated one from the Alexandria database"}, "ground_state": {"method": "r²SCAN", "program": "dft", "energy_above_hull_meV_per_atom": 0, "magnetic_order": "none"}, "notes_on_the_results": {"notes": ["By Löwdin's projections, Cu1's d orbitals hold 9.72 electrons, and dxy + dx²−y² − (dxz + dyz)/2 − dz² is +0.02, with z along the axis of Vzz; Cu2's d orbitals hold 9.71 electrons, and dxy + dx²−y² − (dxz + dyz)/2 − dz² is +0.02, with z along the axis of Vzz. These counts move charge from anions to cations, so they compare only between sites with like neighbours, and to about 0.03 electron. A positive imbalance makes Vzz more positive, but uneven p orbitals, which aren't counted, often outweigh it.", "At Sc, Al1, Al2, Al3, Al4 and Al5, a coarser mesh of k-points may change the gradient by up to a quarter, or by 0.04 × 10²¹ V/m² where it is small.", "Where the asymmetry is near 1, Vzz's sign and axis say little."]}, "run_times": {"this_property": ["r²SCAN single point with electric field gradients, 2 runs (13 atoms): 11 s (500 k-points) and 26 s (1,215 k-points) on 16 vCPUs (AMD EPYC).", "r²SCAN single point (13 atoms, 500 k-points): 17 s on 16 vCPUs (AMD EPYC).", "Together these used 14 vCPU-minutes."]}}